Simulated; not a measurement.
{"formula": "La2O2S", "space_group": "P-3m1", "property": "electronic permittivity and Born charges", "method": {"name": "HSE06 perturbation theory, with the ions held, on the structure from r²SCAN", "program": "dft", "known_error": "In our tests of HSE06 on 19 crystals without moments, the electronic permittivity was typically 2% from the measured one, and at worst 35% too low."}, "notes": ["The indices and the reflectance, at normal incidence, hold well below the gap and above the vibrations, and the polarisability is by Clausius and Mossotti's relation. A single permittivity is a mean over directions, and the single index and the reflectance follow from the mean electronic permittivity. The principal indices are listed lowest first, and the birefringence is their spread.", "Tensors have x along a and y in the plane of a and b, and a Born tensor is that of the atom at its site's listed position, with a row for each direction of the field.", "The structure's stability wasn't tested in HSE06.", "The remaining notes are on the crystal's structure and ground state.", "The gap in r²SCAN is typically 20 to 30% too narrow, by our tests."], "values": {"electronic_permittivity": 4.6, "refractive_index": 2.14, "principal_refractive_indices": [2.14, 2.14, 2.154], "birefringence": 0.014, "reflectance_below_the_gap": 0.132, "electronic_polarisability_Å3_per_formula_unit": 12.9, "electronic_permittivity_tensor": [[4.58, 0, 0], [0, 4.58, 0], [0, 0, 4.64]], "born_charges_e": [{"site": "La", "mean": 4.0, "tensor": [[3.94, 0, 0], [0, 3.94, 0], [0, 0, 4.11]]}, {"site": "O", "mean": -2.82, "tensor": [[-2.8, 0, 0], [0, -2.8, 0], [0, 0, -2.86]]}, {"site": "S", "mean": -2.36, "tensor": [[-2.29, 0, 0], [0, -2.29, 0], [0, 0, -2.5]]}]}, "measured": ["Measured: electronic permittivity 4.67.", "Measured: refractive index 2.2 (hexagonal, single crystal).", "Measured: refractive index 2.21."], "structure": {"cell": {"a": 4.059, "c": 6.962}, "sites": [["La", "2d", "1/3", "2/3", 0.2807], ["O", "2d", "1/3", "2/3", 0.6277], ["S", "1a", 0, 0, 0]], "relaxed_in": "r²SCAN", "starting_structure": "a measured one from the Crystallography Open Database"}, "ground_state": {"method": "r²SCAN", "program": "dft", "energy_above_hull_meV_per_atom": 0, "magnetic_order": "none"}, "run_times": {"this_property": ["HSE06 single point (5 atoms, 36 k-points): 13 s on 16 vCPUs (AMD EPYC).", "HSE06 DFPT permittivity and Born charges with their ground state, 2 runs (5 atoms): 64 s (36 k-points) and 4.0 min (144 k-points, 144-point k-mesh for the field's response in a reduced basis, 18-point k-mesh for the exact exchange in that response) on 16 vCPUs.", "Together these used 85 vCPU-minutes."]}}